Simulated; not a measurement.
{"material": "Ge/GaAs on Ge(110)", "family": "junctions between semiconductors of different families", "design": {"substrate": "Ge", "face": "110", "first": "Ge", "second": "GaAs"}, "junction": "Ge/GaAs on Ge(110)", "substrate": "Ge", "face": "110", "method": "VASP. Each layer is strained to the substrate's lattice and relaxed in r²SCAN+rVV10. Its band edges are HSE06's, plus the shift that spin–orbit coupling gives the valence edge in r²SCAN. A superlattice of the two, relaxed in r²SCAN, lines them up. An alloy's conduction edge is the centre of its lowest unfolded valley.", "check_against_measurements": {"summary": "Against 14 measured junctions between families, the barrier for holes missed by 0.38 eV on average and by up to 0.75. Ten have germanium or its tin alloy as one side, six of them from one laboratory, and all ten steps came out too large in size. Only two join a III–V to a II–VI, and both came out about 0.2 eV too small. The other two, with silicon and copper chloride, came out 0.6 eV too small, and silicon-rich layers were left out of these rules after that was seen. Ten were measured on (001), where the offset depends on the interface's make-up, and all were calculated on (110). Barriers for electrons missed by 0.34 on average, their changes were no better than predicting none, and the gaps weren't scored.", "properties": {"barrier for holes": {"bar": "missed, with values 0.38 eV off on average against a bar of 0.34, though its error in a change is 0.17 where predicting no change has 0.49", "least_change_taken_as_resolved": "0.65 eV"}}, "failed": {"barrier for electrons": "an error in a change of 0.34 eV, against a bar of 0.17 and 0.33 for predicting no change"}}, "limits": "The atoms are at rest and the interfaces abrupt. Each layer is taken as coherent and uniform, whether or not it could be grown so. This method's gaps are mostly too small, by up to about 0.3 eV in cubic III–V compounds, 0.5 in cubic II–VI ones and 0.9 in ZnO, so it can close a narrow gap that is really open. Real interfaces between families mix and dope each other, which is left out.", "definition": "A barrier is the step in energy that a carrier meets in passing from the first layer into the second, as the mean of the superlattice's two interfaces. For electrons it is the second layer's conduction edge less the first's, and for holes the first layer's valence edge less the second's.", "barriers_eV": {"HSE06": {"electrons": 0.008, "holes": 0.594}, "HSE06 with spin–orbit coupling": {"electrons": 0.008, "holes": 0.582}}, "alignment_as_calculated": "of type I, with both carriers in the first layer, though its smaller barrier is near enough to zero for the method's error to change the type", "first_layer": {"material": "Ge", "cell": "four atoms", "unstrained_a_by_Vegards_law_A": 5.65, "mean_strain_in_plane_percent": 0.0, "strain_along_growth_axis_percent": -0.0, "mean_tensile_stress_in_plane_GPa": -0.1, "mean_bond_lengths_A": {"Ge–Ge": 2.447}, "band_gap_eV": {"HSE06": 0.812, "HSE06 with spin–orbit coupling": 0.716}, "HSE06_valleys_above_conduction_edge_eV": {"L": [-0.0, -0.0, 0.0, 0.0], "Γ": [0.09], "Δ": [0.24, 0.24, 0.24], "X": [0.44, 0.44, 0.44]}, "r2SCAN_splitting_of_top_two_valence_bands_eV": 0.0, "structure_before_relaxing": {"cell_A": [[3.995, 0.0, 0.0], [0.0, 5.65, 0.0], [0.0, 0.0, 3.995]], "symbols": ["Ge", "Ge", "Ge", "Ge"], "positions_A": [[0.0, 0.0, 0.999], [0.0, 1.412, 2.996], [1.998, 2.825, 2.996], [1.998, 4.238, 0.999]]}, "structure_after_relaxing": {"cell_A": [[3.995, 0.0, 0.0], [0.0, 5.65, 0.0], [0.0, 0.0, 3.995]], "symbols": ["Ge", "Ge", "Ge", "Ge"], "positions_A": [[0.0, 0.0, 0.999], [0.0, 1.412, 2.996], [1.998, 2.825, 2.996], [1.998, 4.238, 0.999]]}}, "second_layer": {"material": "GaAs", "cell": "four atoms", "unstrained_a_by_Vegards_law_A": 5.651, "mean_strain_in_plane_percent": -0.02, "strain_along_growth_axis_percent": 0.01, "mean_tensile_stress_in_plane_GPa": -0.1, "mean_bond_lengths_A": {"Ga–As": 2.447}, "band_gap_eV": {"HSE06": 1.414, "HSE06 with spin–orbit coupling": 1.306}, "HSE06_valleys_above_conduction_edge_eV": {"Γ": [0.0], "L": [0.35, 0.35, 0.35, 0.35], "Δ": [0.62, 0.62, 0.62], "X": [0.65, 0.65, 0.65]}, "r2SCAN_splitting_of_top_two_valence_bands_eV": 0.001, "structure_before_relaxing": {"cell_A": [[3.995, 0.0, 0.0], [0.0, 5.65, 0.0], [0.0, 0.0, 3.996]], "symbols": ["Ga", "As", "Ga", "As"], "positions_A": [[0.0, 0.0, 0.999], [0.0, 1.412, 2.997], [1.998, 2.825, 2.997], [1.998, 4.238, 0.999]]}, "structure_after_relaxing": {"cell_A": [[3.995, 0.0, 0.0], [0.0, 5.65, 0.0], [0.0, 0.0, 3.996]], "symbols": ["Ga", "As", "Ga", "As"], "positions_A": [[0.0, 0.0, 0.999], [0.0, 1.412, 2.997], [1.998, 2.825, 2.997], [1.998, 4.238, 0.999]]}}, "superlattice_before_relaxing": {"cell_A": [[3.995, 0.0, 0.0], [0.0, 5.65, 0.0], [0.0, 0.0, 31.966]], "symbols": ["Ge", "Ge", "Ge", "Ge", "Ge", "Ge", "Ge", "Ge", "Ge", "Ge", "Ge", "Ge", "Ge", "Ge", "Ge", "Ge", "Ga", "As", "Ga", "As", "Ga", "As", "Ga", "As", "Ga", "As", "Ga", "As", "Ga", "As", "Ga", "As"], "positions_A": [[3.995, 0.0, 0.999], [3.995, 1.412, 2.996], [1.998, 2.825, 2.996], [1.998, 4.238, 0.999], [3.995, 0.0, 4.994], [3.995, 1.412, 6.992], [1.998, 2.825, 6.992], [1.998, 4.238, 4.994], [3.995, 0.0, 8.989], [3.995, 1.412, 10.987], [1.998, 2.825, 10.987], [1.998, 4.238, 8.989], [3.995, 0.0, 12.984], [3.995, 1.412, 14.982], [1.998, 2.825, 14.982], [1.998, 4.238, 12.984], [3.995, 0.0, 16.98], [3.995, 1.412, 18.978], [1.998, 2.825, 18.978], [1.998, 4.238, 16.98], [3.995, 0.0, 20.976], [3.995, 1.412, 22.974], [1.998, 2.825, 22.974], [1.998, 4.238, 20.976], [3.995, 0.0, 24.972], [3.995, 1.412, 26.97], [1.998, 2.825, 26.97], [1.998, 4.238, 24.972], [3.995, 0.0, 28.969], [3.995, 1.412, 30.967], [1.998, 2.825, 30.967], [1.998, 4.238, 28.969]]}, "superlattice_after_relaxing": {"cell_A": [[3.995, 0.0, 0.0], [0.0, 5.65, 0.0], [0.0, 0.0, 31.966]], "symbols": ["Ge", "Ge", "Ge", "Ge", "Ge", "Ge", "Ge", "Ge", "Ge", "Ge", "Ge", "Ge", "Ge", "Ge", "Ge", "Ge", "Ga", "As", "Ga", "As", "Ga", "As", "Ga", "As", "Ga", "As", "Ga", "As", "Ga", "As", "Ga", "As"], "positions_A": [[3.995, 0.024, 1.027], [3.995, 1.498, 2.987], [1.998, 2.911, 3.0], [1.998, 4.265, 0.968], [3.995, 0.075, 4.984], [3.995, 1.485, 6.985], [1.998, 2.898, 6.998], [1.998, 4.311, 5.001], [3.995, 0.073, 8.984], [3.995, 1.486, 10.98], [1.998, 2.9, 10.998], [1.998, 4.31, 8.997], [3.995, 0.086, 12.981], [3.995, 1.44, 15.013], [1.998, 2.849, 14.954], [1.998, 4.323, 12.994], [3.995, -0.023, 16.957], [3.995, 1.33, 18.996], [1.998, 2.739, 18.983], [1.998, 4.196, 17.005], [3.995, -0.073, 20.991], [3.995, 1.343, 22.983], [1.998, 2.754, 22.969], [1.998, 4.166, 20.973], [3.995, -0.071, 24.976], [3.995, 1.341, 26.973], [1.998, 2.752, 26.955], [1.998, 4.167, 24.963], [3.995, -0.086, 28.963], [3.995, 1.371, 30.942], [1.998, 2.802, 30.99], [1.998, 4.155, 28.95]]}, "run_times": ["r²SCAN+rVV10 relaxation of a strained layer in VASP, 2 runs (4 atoms): 59 to 65 s each on 16 vCPUs (AMD EPYC, Intel Xeon).", "r²SCAN and HSE06 levels of a strained layer in VASP, 2 runs (4 atoms): 190 to 246 s each on 16 vCPUs (AMD EPYC, Intel Xeon).", "r²SCAN levels of a strained layer, without and with spin–orbit coupling, in VASP, 2 runs (4 atoms): 41 to 62 s each on 16 vCPUs (Intel Xeon).", "r²SCAN relaxation of the superlattice in VASP (32 atoms): 695 s on 16 vCPUs (Intel Xeon)."]}